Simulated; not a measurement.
{"formula": "MgSe2", "space_group": "R-3m", "property": "effective masses", "method": {"name": "r²SCAN without spin–orbit coupling or phonons, as the bare bands' conductivity masses, averaged over each edge's carriers at 300 K", "program": "The DFT code and BoltzTraP2 26.3.1"}, "notes": ["A carrier's mass is the harmonic mean over directions.", "The distance to the next band is the least at one k-point, among the states within 0.1 eV of the edge.", "A density-of-states mass gives the effective density of states at 300 K, and can lie under the conductivity mass where a band isn't parabolic.", "Coordinates of k are in the reciprocal axes of the conventional cell."], "caution": "Some of these results are doubtful; see the notes after them.", "structure": {"cell": {"a": 4.176, "c": 14.786}, "sites": [["Mg", "3a", 0, 0, 0], ["Se", "6c", 0, 0, 0.4196]], "relaxed_in": "r²SCAN", "starting_structure": "a guess, made by putting other elements into another crystal's structure, and relaxing or resizing it with learned potentials"}, "values": {"electron_mass_mₑ": 0.16, "electron_density_of_states_mass_mₑ": 0.14, "effective_density_of_conduction_states_at_300_K_per_cm3": 1.4e+18, "conduction_bottom_at": "zone-boundary point k = (0, 0, 1.5)", "distance_to_the_next_conduction_band_eV": 2.74, "hole_mass_mₑ": 0.58, "hole_masses_by_direction_mₑ": {"in the ab plane": 0.6, "along c": 0.55}, "hole_density_of_states_mass_mₑ": 3.2, "effective_density_of_valence_states_at_300_K_per_cm3": 1.4e+20, "valence_top_at": "near k = (0, 0.24, 1.05)", "distance_to_the_next_valence_band_eV": 0.37}, "ground_state": {"method": "r²SCAN", "program": "dft", "energy_above_hull_meV_per_atom": 117, "magnetic_order": "none"}, "notes_on_the_results": {"notes": ["The gap of these bands, 0.26 eV, is well under HSE06's with spin–orbit coupling, 0.72, so a light band's mass is probably too light.", "The remaining notes are on the crystal's structure and ground state.", "The crystal lies 117 meV per atom above another structure of this formula, one from the Materials Project in space group Pa-3.", "In r²SCAN, a gap as narrow as this crystal's is often half the real one, or less."], "on_the_method": {"known_error": "These bands' gap is far from HSE06's, which our tests don't cover, and a light band's mass can then be off by a factor of two or more."}}, "run_times": {"this_property": ["r²SCAN single point with band energies, 7 runs (3 atoms, 320 k-points): from 3 s (bands at 1 k-point) to 12 s (bands at 320 k-points) on 4 vCPUs (Intel Xeon), summing to 54 s.", "BoltzTraP2, band interpolation and Boltzmann transport (3 atoms, 3 bands, 618 irreducible k-points): 45 s on 4 vCPUs (AMD EPYC).", "Together these used 6.6 vCPU-minutes."]}}